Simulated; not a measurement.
{"fragment": "Ir(MeCp)(chd)", "formula": "IrC12H15", "covered_by": "O*, 12 in the cell, or 7.4 a nm²", "abbreviations": {"MeCp": "methylcyclopentadienyl, C6H7", "chd": "1,3-cyclohexadiene, C6H8"}, "face": "Ir(111)", "about": "Part of a network of reactions for the thermal atomic layer deposition of Ir on itself. The slab was cut from the crystal at rev-vdW-DF2's lattice (a = 3.859 Å), and is 11.1 Å thick, with its lowest 67% of atoms held. In rev-vdW-DF2's tests of this slab with Cl, CO and an adatom, a finer k-mesh than the energies' moved an energy of adsorption by up to 0.02 eV (1.0%), a wider cell (where the site was the same) by 0.05 eV (2.3%), and more held layers by 0.06 eV (2.9%), where the percentages are of those energies' mean size.", "method": "Plane-wave PAW DFT in our DFT code. rev-vdW-DF2 made the structures and vibrations, from starts that learned potentials proposed, and r²SCAN+rVV10, optB88-vdW and RPBE are single points on those structures. optB88-vdW is close kin to rev-vdW-DF2, so their agreement shows little. RPBE has no dispersion, so it binds large fragments too weakly, to the slab and to each other. A star marks what is adsorbed. Energies are electronic, with no zero-point energy unless they say so. PET-MAD ran with D3 dispersion. The slab is Ir150, with its lowest 100 atoms held, in a cell of 1.61 nm² by 32.5 Å, with a dipole correction. Its k-mesh is 2×2 shifted for structures and 3×3 shifted for energies, which are extrapolated from a Gaussian smearing of 0.2 eV. Each energy had a search for lower electronic states. rev-vdW-DF2's also tested for a magnet, and the other methods have spin only where it found one. In a bond or a structure the slab's atoms are marked (s) and the layer's (l), and z is from the slab's highest atom under the layer alone. Atoms count as bonded within 1.22 times the sum of their covalent radii plus 0.1 Å, and hollows of different stacking aren't told apart. Wavenumbers are with the slab held still, so by the reduced mass the stretch of a bond to one of its atoms is too low, by up to about half where that atom is much the lighter. The layer is held still too, so the stretch of a heavy atom's bond to one of its light atoms can be several times too low. The layer's copies are spectators, and whatever the equation names is added to them. Every structure has that same count, which stay whole on the slab but are arranged anew, and its energy is taken against the layer alone, as its own search arranged it, which needn't be the lowest way. What is added can squeeze the spectators into the rest of a small cell, which can cost more than on a wide face at this coverage. Only a metal atom that is added, bare or in a complex, may bond to spectators, and not if one of its ligands is their like. Any other bond to one counts as another species, and so as another step. Whether such a layer would form, or last at a process's temperature, isn't tested here.", "the_layer_alone_in_rev-vdW-DF2": {"copies_by_their_bonds": {"O to 3 Ir": 12}}, "known_errors": ["Against 9 binding energies of H, O and small molecules on Ru, Rh and Ir, derived from measurements, the mean absolute error was 0.33 eV (29% of the mean size) in rev-vdW-DF2, 0.49 (43%) in r²SCAN+rVV10, 0.33 (29%) in optB88-vdW and 0.29 (25%) in RPBE. In rev-vdW-DF2, all of them were too strong. RPBE's error is mostly that of NH₃ and two alkanes, which it binds too weakly or not at all. In rev-vdW-DF2, 7 differences between them of over 0.2 eV (0.61 on average) were 25% off, and 100% had the right sign. So rev-vdW-DF2 missed our pass mark (0.2 eV and 25%, with differences under 50% off and 85% right in sign). Trends between faces are barely tested. No measured case had a halogen, a precursor or a large ligand, or was on Mo or a compound.", "In all 26 whole reactions that were checked against tabulated enthalpies (of metal halides, carbonyls and RuO₄), all four methods put the way from the gaseous precursor to the film too far uphill, by a mean 1.6 to 1.9 eV a molecule (47% to 57% of the mean size). Their spread doesn't show this error, and how it's shared among the steps is unknown.", "That check is of clean faces. Among spectators only two values were checked, water's binding among O on Ru and CO's barrier to burning among O on Rh (with 0.44 of a layer, against the measured 0.5), and the mean absolute error was 0.18 eV (20% of the mean size) in rev-vdW-DF2, 0.33 (37%) in r²SCAN+rVV10, 0.18 (21%) in optB88-vdW and 0.27 (30%) in RPBE. These are too few for a pass.", "A lower arrangement may exist. A fragment that is no step's reactant has seldom had such a start.", "Of 161 random states and tops on covered faces, a search twice as long from another seed found one lower by over 0.1 eV for 29 (18%), by 1.12 eV at most, and only a higher one for 25. It found one for 1 of the 2 that had none.", "In 14 random cases with no spin in the narrower cells, VASP's r²SCAN+rVV10 gave the saddles' heights over their two ends within 0.008 eV of this program's on average (1.0% of their mean size), and 0.04 eV at worst."], "search": "The learned potential PET-MAD relaxed 56 starts, and then 32 changes to the lowest. The starts brought the free molecule down onto the layer or into a hole in it, or took its poses from the clean face, so a lower form may lie behind a barrier. Another learned potential relaxed the lowest again. DFT relaxed 4 of the proposed structures.", "reaction": "Ir(MeCp)(chd)(g) → Ir(MeCp)(chd)*", "its_energy_eV": {"covered": {"rev-vdW-DF2": -1.09, "r²SCAN+rVV10": -1.42, "optB88-vdW": -1.24, "RPBE": 0.58, "range": "2.00 eV, 185% of their mean size (0.33 eV without RPBE)", "signs": "differ, but only by RPBE's"}, "clean": {"rev-vdW-DF2": -1.18, "r²SCAN+rVV10": -1.57, "optB88-vdW": -1.26, "RPBE": 0.53}}, "rise_from_the_clean_face_eV": {"rev-vdW-DF2": 0.08, "r²SCAN+rVV10": 0.15, "optB88-vdW": 0.02, "RPBE": 0.04, "range": "0.13 eV, of values near zero (0.13 eV without RPBE)", "signs": "too near zero to tell"}, "in_rev-vdW-DF2": {"bonded": "C to 1 Ir", "bonded_on_the_clean_face": "C to 1 Ir", "bonds_to_the_slab_Å": {"C11–Ir(s)": [2.16]}, "own_bonds_Å": {"Ir1–C6": 2.33, "C2–C6": 1.49, "Ir1–C7": 2.3, "C6–C7": 1.44, "Ir1–C9": 2.2, "C7–C9": 1.41, "Ir1–C11": 2.24, "C9–C11": 1.49, "C11–H12": 1.18, "Ir1–C13": 2.19, "C6–C13": 1.41, "C11–C13": 1.49, "Ir1–C15": 2.12, "Ir1–C17": 2.12, "C15–C17": 1.44, "Ir1–C19": 2.17, "C17–C19": 1.44, "C19–C21": 1.52, "C21–C24": 1.54, "Ir1–C27": 2.16, "C15–C27": 1.44, "C24–C27": 1.52}, "bader_charge_e": 0.5, "bader_charges_e": {"Ir1": 0.55, "C2": 0.05, "C6": -0.04, "C7": -0.07, "C9": -0.11, "C11": -0.2, "C13": -0.11, "C15": -0.1, "C17": -0.1, "C19": -0.07, "C21": 0.06, "C24": 0.06, "C27": -0.07}, "work_function_eV": {"the_layer_alone": 6.26, "with_it": 4.54}, "wavenumbers_cm-1": "24 29 35 48 65 91 95 102 141 154 174 195 259 299 328 355 379 393 422 457 519 568 572 595 624 629 722 783 808 825 836 843 858 868 870 886 899 927 940 960 972 995 997 999 1007 1013 1046 1052 1098 1125 1153 1166 1194 1222 1245 1246 1298 1315 1346 1363 1366 1382 1396 1409 1433 1436 1439 1443 1476 2287 2915 2928 2946 2977 2992 3004 3036 3047 3051 3078 3090 3123 3129 3145", "to_the_nearest_spectators_Å": ["H22–O(l) 2.42", "H10–O(l) 2.60", "H25–O(l) 2.67"], "structure_Å": "Ir1 0.00 0.00 4.14; C2 2.71 -2.04 4.91; H3 3.43 -1.20 4.98; H4 3.26 -2.90 4.50; H5 2.37 -2.30 5.92; C6 1.58 -1.70 4.00; C7 0.26 -2.28 4.03; H8 -0.10 -3.00 4.77; C9 -0.50 -1.78 2.95; H10 -1.53 -2.04 2.71; C11 0.37 -0.89 2.12; H12 -0.13 0.18 2.09; C13 1.63 -0.81 2.91; H14 2.49 -0.20 2.63; C15 0.24 1.29 5.81; H16 0.99 1.06 6.58; C17 -1.07 0.69 5.84; H18 -1.36 -0.01 6.62; C19 -1.86 0.97 4.68; H20 -2.77 0.37 4.54; C21 -1.92 2.37 4.10; H22 -2.36 2.32 3.09; H23 -2.60 2.99 4.71; C24 -0.51 2.99 4.03; H25 -0.22 3.21 2.99; H26 -0.46 3.95 4.57; C27 0.52 2.04 4.62; H28 1.57 2.32 4.46; Ir(s) 0.38 -0.94 -0.04; O(l) -2.35 0.74 1.25; O(l) -2.31 -4.04 1.24; O(l) 1.79 2.95 1.27"}, "doubts": ["Some of these results are doubtful; see the notes after them."], "notes_on_the_results": {"doubts": ["In rev-vdW-DF2 2 of 4 starts of Ir(MeCp)(chd)* didn't stay as they were. The lowest of those became IrH(cyclo[CCHCH2CH2CHCH])(MeCp)*, 0.31 eV below the given state, which may be short-lived."]}, "run_times": ["a search for a fragment's layers with the learned potential PET-MAD (179 atoms): 2,130 s on 16 vCPUs (AMD EPYC).", "anneals by molecular dynamics, and relaxations with a learned potential, and not DFT (162 atoms): 146 s on one shared H100.", "relaxations with a learned potential, and not DFT, 2 runs (162 to 190 atoms): 1 to 2 s each on one shared H100.", "rev-vdW-DF2 relaxation of a slab in our DFT code, 8 runs (162 to 190 atoms): 179 to 4,880 s each on 16 vCPUs (AMD EPYC, Intel Xeon).", "a run of our DFT code that needed more memory, 4 runs (162 to 190 atoms): 199 to 456 s each on 16 vCPUs (AMD EPYC, Intel Xeon).", "rev-vdW-DF2 single point on a slab in our DFT code, with a search for lower electronic states, 4 runs (162 to 190 atoms): 723 to 1,733 s each on 32 vCPUs (AMD EPYC, Intel Xeon).", "a search for a fragment's poses with the learned potential PET-MAD (178 atoms): 1,003 s on 16 vCPUs (AMD EPYC).", "a search for a fragment's poses among spectators with the learned potential PET-MAD (190 atoms): 1,055 s on 16 vCPUs (Intel Xeon).", "r²SCAN+rVV10 single point on a slab in our DFT code, with a search for lower electronic states, 2 runs (162 to 190 atoms): 968 to 1,535 s each on 16 vCPUs (AMD EPYC).", "optB88-vdW single point on a slab in our DFT code, with a search for lower electronic states, 2 runs (162 to 190 atoms): 267 to 380 s each on 16 vCPUs (AMD EPYC, Intel Xeon).", "RPBE single point on a slab in our DFT code, with a search for lower electronic states, 2 runs (162 to 190 atoms): 201 to 386 s each on 16 vCPUs (AMD EPYC, Intel Xeon).", "rev-vdW-DF2 single point on a slab in our DFT code, with a search for lower electronic states (162 atoms): 91 s on 16 vCPUs (AMD EPYC).", "rev-vdW-DF2 force constants of an adsorbate by finite differences in our DFT code, 5 runs (190 atoms): 2,169 to 6,940 s each on 16 vCPUs (AMD EPYC, Intel Xeon)."]}